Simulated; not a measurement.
{"formula": "PuNi5", "space_group": "P6/mmm", "property": "magnetic ground state among collinear orders", "method": {"name": "r²SCAN", "program": "dft", "known_error": "On compounds of Ce, Yb and the actinides in our tests, it told rightly whether a magnet has a net moment or is an antiferromagnet in 29 of 41, and gave moments to 30 of 43 that have no magnetic order."}, "notes": ["The moments are spins alone, and a site's is that within a sphere whose radius is about 0.4 of its atom's shortest bond.", "A label such as Ni1 counts that element's sites, in the structure's order.", "The values with spin–orbit coupling rest on a further run, with no atom moved and the spins started along c. All the others leave it out.", "The polarisation is averaged over about 0.1 eV.", "Moments that are too large can reverse the polarisation's sign, as they do in iron.", "A partly filled 5f shell has several states in r²SCAN, and a calculation can end in one that is up to 0.1 eV per atom above the lowest, with another gap and another ranking of the magnetic orders. In our tests, r²SCAN's volumes for metals with moments on plutonium ran from 6% too small to 10% too large.", "The moments on plutonium are the spins alone, without the orbital moment, which opposes the spin and is usually as large or larger. The real moments on plutonium, and their order, may be quite different, and in many such metals they vanish. With five 5f electrons plutonium's real moment is about 1 μB at most, and with six it is zero, so a larger spin here doesn't mean a larger real moment.", "In our tests r²SCAN made most magnetic metals' net moments too large, a few by over half. A weak moment can be several times too large, and even a large one may not be real.", "DFT can miss strong correlation in the 5f bands of plutonium, so the real states at the Fermi level may be quite different."], "caution": "Some of these results are doubtful; see the notes after them.", "values": {"magnetic_order": "ferrimagnetic", "kind_of_order_is_decided_in_this_method": true, "net_moment_μB_per_formula_unit": 2.93, "magnetisation_T": 0.43, "site_moments_μB": {"Pu": 4.63, "Ni1": -0.48, "Ni2": -0.55}, "spin_polarisation_at_fermi_level_percent": 65, "with_spin_orbit": {"sizes_of_spin_moments_μB": {"Pu": 4.39, "Ni": 0.51}, "net_spin_moment_μB_per_formula_unit": 2.73}, "without_it_on_the_same_k_points": {"sizes_of_spin_moments_μB": {"Pu": 4.64, "Ni": 0.53}, "net_spin_moment_μB_per_formula_unit": 2.91}, "list_of_orders": [{"order": "parallel spins on Pu with Ni1 and Ni2 opposed", "energy_meV_per_magnetic_atom": 0}, {"order": "spins opposed in all of the Pu–Pu pairs at 3.91 Å and 2/3 at 4.86 Å", "energy_meV_per_magnetic_atom": 19.0}, {"order": "spins opposed in none of the Pu–Pu pairs at 3.91 Å and 2/3 at 4.86 Å", "energy_meV_per_magnetic_atom": 29}, {"order": "spins opposed in none of the Pu–Pu pairs at 3.91 Å and 1/3 at 4.86 Å", "energy_meV_per_magnetic_atom": 30}]}, "structure": {"cell": {"a": 4.858, "c": 3.911}, "sites": [["Pu", "1a", 0, 0, 0], ["Ni", "2c", "1/3", "2/3", 0], ["Ni", "3g", 0.5, 0, 0.5]], "relaxed_in": "r²SCAN", "starting_structure": "a measured one from the Crystallography Open Database"}, "ground_state": {"method": "r²SCAN", "program": "dft", "energy_above_hull_meV_per_atom": 0}, "notes_on_the_results": {"notes": ["By their coarse meshes of k-points, the list's energies can be several meV off.", "Spins are parallel out to 2.43 Å, and opposed in all of the Ni2–Pu pairs at 3.12 Å and in none of the Ni2–Ni2 pairs at 3.91 Å. That leaves out the Ni atoms with smaller moments.", "This is the lowest state found from six collinear starts. The list's distances and energies, per magnetic atom, are from rougher runs with fewer k-points, on the structure relaxed from parallel spins. With the two compared states relaxed and with the full k-points, the best other state whose large spins aren't parallel lies 18.4 meV per magnetic atom higher. The list leaves out further states, from +62 up. The atoms that count as magnetic here are all of the Pu and 3/5 of the Ni."]}}